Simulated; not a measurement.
{"material": "TaPt₃ on AlN(000-1)", "family": "contacts to nitride semiconductors", "design": {"semiconductor": "AlN", "face": "(000-1)", "contact": "TaPt3"}, "name": "TaPt₃ on AlN(000-1)", "semiconductor": "AlN", "semiconductor_face": "(000-1)", "contact": "TaPt3", "contact_structure": "relaxed from COD 1523695", "contact_space_group": "P2_1/m", "spin": "none, so any magnetic order is left out", "terminating_element": null, "segregated_element": null, "method": "Periodic cells of alternating semiconductor and contact, each with two interfaces and its own orientation of the contact, which takes the strain. The learned potential PET-MAD chose each cell's endings and arrangement. Our DFT code then relaxed all but the semiconductor's middle in r²SCAN (PAW, 480 eV). A barrier joins r²SCAN's Fermi level to the bulk's HSE06 band edges through the electrostatic potential in that middle, with spin–orbit coupling in the valence edge. It is the named face's, and the interface energy is the mean of that face's and the opposite one's. The interface energy is against the bulk semiconductor and the strained contact, whose strain energy is the learned potential's, at the chemical potentials given, which are in the middle of any range that is left free, and against the pure element for any added atoms. That with no reservoir has each cell at the potentials that favour it least, of those that the two crystals allow. A relaxation has settled once its forces are under 0.12 eV/Å and the next step promises under 0.03 eV, or once they are under 0.35 eV/Å and two steps have gained under 0.03 eV.", "check_against_measurements": {"summary": "This method failed its comparison with measurements on such contacts. Against published electron barriers of 13 contacts on GaN and AlN, it was 1.16 eV off (root mean square), though studies of n-type and p-type layers differ by more than that among themselves. Within one study, the difference between two contacts was 1.00 eV off, which is worse than the 0.42 eV of predicting none. AlGaN₂, BN, most compounds and interface energies are unchecked. That comparison came before the search was made to favour stoichiometric faces, and a rerun of most of its cases was still worse than predicting none. The calculated gaps of GaN and AlN are 3.15 and 5.61 eV, against a measured 3.43 (Liu et al., MRS Proceedings) and 6.02 (Physical Review B 82, 075208, 2010). So these values are this method's, and aren't known to be a real contact's.", "properties": {}}, "notes": ["with one cell, the barrier is that of the arrangement found, and another search could give a different one", "on this polar face the barrier is rough, as the potential's slope in the semiconductor's middle is followed in a straight line to the face", "every interface is clean and at 0 K; the search lets the outer 3 to 4 Å of each crystal mix, which for a reactive metal can take up most or all of the contact, as that may be only 11 Å thick", "the search is short and can miss the lowest arrangement, and the barriers have no image lowering or band bending", "the k-mesh is shifted to leave out the zone's centre, so states at a band's very edge aren't sampled; a negative barrier means that the Fermi level lies in the band, and its size is rough", "VASP supplied the band edges' small steps from the k-mesh to the true extrema, and the spin–orbit shift", "in choosing the cells, any more or less N than a stoichiometric face has was priced at whichever end of the semiconductor's range of chemical potentials favours it least", "the search could add or remove outer atoms, so the element that meets the contact needn't be the one that usually ends this face"], "electron_barrier_eV": 2.53, "hole_barrier_eV": 3.08, "hse06_band_gap_eV": 5.61, "interface_energy_J_per_m2": 2.25, "interface_energy_with_no_reservoir_J_per_m2": 2.49, "values_are": "means over the cells", "cells_without_a_result": 0, "barrier_standard_error_eV": 0.27, "barrier_standard_error_is": "from the 0.27 eV by which such a contact's cells usually scatter", "chemical_potentials_against_the_elements_eV": {"Al": -1.63, "N": -1.63, "Ta": -1.54, "Pt": -0.51}, "cells": [{"contact_face": "(100)", "contact_strains_percent": [-0.1, -3.3], "area_angstrom2": 50.1, "formula": "Al54N54Pt33Ta12", "electron_barrier_eV": 2.53, "hole_barrier_eV": 3.08, "interface_energy_J_per_m2": 2.25, "rough_electron_barrier_at_the_opposite_face_eV": 3.12, "k_mesh": [6, 4, 1], "largest_force_eV_per_angstrom": 0.038, "relaxation_settled": true, "thickest_mixed_layer_angstrom": 0.0, "contact_atoms": 45, "contact_atoms_over_3.6_angstrom_from_the_semiconductors": 31, "structure_from_the_learned_potential": {"lattice_angstrom": [[4.659, 2.69, 0.0], [-4.659, 8.069, 0.0], [-1.982, 1.071, 37.032]], "species": ["Ta", "Pt", "Pt", "Pt", "Ta", "Ta", "Pt", "Ta", "Pt", "Pt", "Pt", "Pt", "Pt", "Al", "Al", "Al", "Al", "Al", "Al", "N", "N", "N", "N", "N", "N", "Al", "Al", "Al", "Al", "Al", "Al", "N", "N", "N", "N", "N", "N", "Al", "Al", "Al", "Al", "Al", "Al", "N", "N", "N", "N", "N", "N", "Al", "Al", "Al", "Al", "Al", "Al", "N", "N", "N", "N", "N", "N", "Al", "Al", "Al", "Al", "Al", "Al", "N", "N", "N", "N", "N", "N", "Al", "Al", "Al", "Al", "Al", "Al", "N", "N", "N", "N", "N", "N", "Al", "Al", "Al", "Al", "Al", "Al", "N", "N", "N", "N", "N", "N", "Al", "Al", "Al", "Al", "Al", "Al", "N", "N", "N", "N", "N", "N", "Al", "Al", "Al", "Al", "Al", "Al", "N", "N", "N", "N", "N", "N", "Ta", "Pt", "Pt", "Pt", "Ta", "Pt", "Ta", "Pt", "Pt", "Pt", "Ta", "Pt", "Pt", "Pt", "Pt", "Pt", "Ta", "Pt", "Pt", "Ta", "Pt", "Pt", "Ta", "Pt", "Pt", "Ta", "Pt", "Pt", "Pt", "Pt", "Pt", "Pt"], "cartesian_positions_angstrom": [[-0.265, 4.623, -15.45], [2.076, 3.233, -15.144], [-0.249, 1.892, -15.141], [-0.176, 9.876, -14.773], [-2.509, 8.52, -14.706], [1.076, 7.623, -13.544], [-1.232, 6.257, -13.474], [3.454, 3.484, -12.87], [-1.295, 3.55, -12.825], [1.065, 4.92, -12.825], [1.105, 2.151, -12.671], [-1.128, 8.82, -12.42], [-3.443, 7.384, -12.325], [0.026, 5.342, -10.438], [-1.554, 2.765, -10.398], [-3.126, 5.453, -10.286], [1.534, 2.643, -10.269], [-4.605, 8.03, -10.176], [-1.608, 8.048, -10.149], [3.118, 3.606, -9.804], [1.534, 6.319, -9.764], [-1.519, 6.232, -9.705], [0.008, 3.592, -9.692], [-0.019, 8.943, -9.569], [1.543, 0.902, -9.534], [1.546, 6.282, -7.811], [3.103, 3.602, -7.791], [0.0, 3.597, -7.785], [-1.538, 6.252, -7.765], [-0.002, 8.954, -7.678], [1.55, 0.901, -7.667], [3.101, 5.386, -7.216], [0.014, 5.38, -7.188], [1.56, 2.715, -7.178], [-3.092, 5.367, -7.174], [4.632, 2.696, -7.159], [-1.556, 8.04, -7.15], [1.564, 8.059, -5.265], [-1.552, 8.055, -5.25], [3.104, 5.383, -5.288], [0.007, 5.379, -5.278], [-0.013, 0.005, -5.253], [1.554, 2.706, -5.268], [0.004, 8.964, -4.688], [1.552, 0.901, -4.692], [1.555, 6.271, -4.685], [-1.548, 6.266, -4.677], [3.102, 3.596, -4.679], [-0.005, 3.587, -4.691], [0.0, 8.966, -2.781], [1.553, 0.897, -2.781], [1.553, 6.276, -2.781], [-1.553, 6.276, -2.781], [3.106, 3.586, -2.781], [0.0, 3.586, -2.781], [1.553, 8.069, -2.193], [-1.553, 8.069, -2.193], [3.106, 5.38, -2.193], [0.0, 5.38, -2.193], [0.0, 0.0, -2.193], [1.553, 2.69, -2.193], [1.553, 8.069, -0.294], [-1.553, 8.069, -0.294], [3.106, 5.38, -0.294], [0.0, 5.38, -0.294], [0.0, 0.0, -0.294], [1.553, 2.69, -0.294], [0.0, 8.966, 0.294], [1.553, 0.897, 0.294], [1.553, 6.276, 0.294], [-1.553, 6.276, 0.294], [3.106, 3.586, 0.294], [0.0, 3.586, 0.294], [0.0, 8.966, 2.193], [1.553, 0.897, 2.193], [1.553, 6.276, 2.193], [-1.553, 6.276, 2.193], [3.106, 3.586, 2.193], [0.0, 3.586, 2.193], [1.553, 8.069, 2.781], [-1.553, 8.069, 2.781], [3.106, 5.38, 2.781], [0.0, 5.38, 2.781], [0.0, 0.0, 2.781], [1.553, 2.69, 2.781], [1.56, 8.068, 4.675], [-1.551, 8.07, 4.667], [3.106, 5.379, 4.682], [0.003, 5.374, 4.671], [-0.001, 0.007, 4.67], [1.549, 2.689, 4.673], [0.002, 8.971, 5.255], [1.556, 0.896, 5.281], [1.547, 6.271, 5.284], [-1.543, 6.278, 5.281], [3.096, 3.583, 5.282], [0.001, 3.586, 5.297], [0.013, 8.987, 7.122], [-1.526, 6.284, 7.168], [-3.097, 8.967, 7.167], [3.074, 3.58, 7.17], [1.537, 6.262, 7.172], [-0.002, 3.576, 7.198], [-3.101, 5.394, 7.718], [4.649, 2.702, 7.747], [3.094, 5.373, 7.765], [-1.511, 8.093, 7.773], [1.539, 2.658, 7.831], [-0.012, 5.364, 7.846], [-3.088, 5.361, 9.561], [4.613, 2.76, 9.605], [3.051, 5.35, 9.644], [-1.431, 8.156, 9.646], [1.547, 2.587, 9.761], [-0.009, 5.367, 9.777], [1.549, 6.316, 10.167], [3.045, 3.572, 10.201], [-1.612, 6.385, 10.25], [0.124, 9.069, 10.296], [-3.07, 8.807, 10.305], [-0.029, 3.486, 10.336], [-3.187, 7.134, 11.705], [1.744, 6.87, 12.261], [2.607, 4.019, 12.266], [-0.786, 5.943, 12.326], [-0.208, 3.397, 12.365], [0.516, 0.936, 13.303], [2.885, 2.139, 13.933], [0.53, 8.832, 14.032], [-1.854, 7.571, 14.193], [-1.73, 4.731, 14.586], [0.596, 6.087, 14.626], [2.976, 4.685, 14.957], [0.671, 3.328, 14.969], [-2.735, 9.209, 16.252], [-0.379, 10.534, 16.192], [-0.358, 7.796, 16.579], [-2.695, 6.446, 16.65], [-0.334, 5.039, 17.015], [2.011, 6.386, 17.029], [-0.276, 2.276, 17.451], [2.06, 3.623, 17.472], [-3.675, 8.139, 18.604], [-1.346, 9.502, 18.638], [1.033, 8.062, 19.064], [-1.3, 6.717, 19.066], [1.074, 5.304, 19.426], [-1.256, 3.967, 19.463], [3.444, 3.916, 19.861], [1.098, 2.562, 19.866], [-2.271, 8.423, 21.083], [0.05, 9.757, 21.09], [0.08, 7.033, 21.528]]}, "structure_relaxed_in_r2scan": {"lattice_angstrom": [[4.659, 2.69, 0.0], [-4.659, 8.069, 0.0], [-1.864, 1.066, 37.008]], "species": ["Ta", "Pt", "Pt", "Pt", "Ta", "Ta", "Pt", "Ta", "Pt", "Pt", "Pt", "Pt", "Pt", "Al", "Al", "Al", "Al", "Al", "Al", "N", "N", "N", "N", "N", "N", "Al", "Al", "Al", "Al", "Al", "Al", "N", "N", "N", "N", "N", "N", "Al", "Al", "Al", "Al", "Al", "Al", "N", "N", "N", "N", "N", "N", "Al", "Al", "Al", "Al", "Al", "Al", "N", "N", "N", "N", "N", "N", "Al", "Al", "Al", "Al", "Al", "Al", "N", "N", "N", "N", "N", "N", "Al", "Al", "Al", "Al", "Al", "Al", "N", "N", "N", "N", "N", "N", "Al", "Al", "Al", "Al", "Al", "Al", "N", "N", "N", "N", "N", "N", "Al", "Al", "Al", "Al", "Al", "Al", "N", "N", "N", "N", "N", "N", "Al", "Al", "Al", "Al", "Al", "Al", "N", "N", "N", "N", "N", "N", "Ta", "Pt", "Pt", "Pt", "Ta", "Pt", "Ta", "Pt", "Pt", "Pt", "Ta", "Pt", "Pt", "Pt", "Pt", "Pt", "Ta", "Pt", "Pt", "Ta", "Pt", "Pt", "Ta", "Pt", "Pt", "Ta", "Pt", "Pt", "Pt", "Pt", "Pt", "Pt"], "cartesian_positions_angstrom": [[-0.349, 4.598, -15.462], [1.994, 3.208, -15.151], [-0.328, 1.876, -15.144], [-0.249, 9.836, -14.771], [-2.597, 8.492, -14.714], [0.993, 7.59, -13.491], [-1.321, 6.21, -13.511], [3.38, 3.44, -12.865], [-1.342, 3.498, -12.895], [0.978, 4.901, -12.885], [1.051, 2.121, -12.668], [-1.203, 8.761, -12.447], [-3.514, 7.357, -12.353], [0.032, 5.348, -10.434], [-1.557, 2.779, -10.416], [-3.144, 5.473, -10.291], [1.527, 2.622, -10.268], [-4.602, 8.013, -10.18], [-1.589, 8.054, -10.152], [3.113, 3.606, -9.826], [1.535, 6.326, -9.757], [-1.518, 6.232, -9.696], [0.01, 3.593, -9.694], [-0.022, 8.944, -9.526], [1.546, 0.891, -9.524], [1.548, 6.288, -7.827], [3.108, 3.603, -7.819], [0.004, 3.599, -7.802], [-1.534, 6.252, -7.778], [-0.0, 8.955, -7.672], [1.554, 0.898, -7.676], [3.105, 5.386, -7.219], [0.02, 5.381, -7.183], [1.564, 2.717, -7.18], [-3.085, 5.368, -7.16], [4.631, 2.703, -7.149], [-1.556, 8.039, -7.133], [1.567, 8.06, -5.266], [-1.552, 8.055, -5.249], [3.105, 5.383, -5.299], [0.01, 5.38, -5.283], [-0.013, 0.009, -5.256], [1.556, 2.707, -5.276], [0.006, 8.966, -4.681], [1.553, 0.904, -4.684], [1.558, 6.271, -4.679], [-1.544, 6.267, -4.67], [3.102, 3.598, -4.674], [-0.004, 3.586, -4.688], [0.0, 8.966, -2.781], [1.553, 0.897, -2.781], [1.553, 6.276, -2.781], [-1.553, 6.276, -2.781], [3.106, 3.586, -2.781], [0.0, 3.586, -2.781], [1.553, 8.069, -2.193], [-1.553, 8.069, -2.193], [3.106, 5.38, -2.193], [0.0, 5.38, -2.193], [0.0, 0.0, -2.193], [1.553, 2.69, -2.193], [1.553, 8.069, -0.294], [-1.553, 8.069, -0.294], [3.106, 5.38, -0.294], [0.0, 5.38, -0.294], [0.0, 0.0, -0.294], [1.553, 2.69, -0.294], [0.0, 8.966, 0.294], [1.553, 0.897, 0.294], [1.553, 6.276, 0.294], [-1.553, 6.276, 0.294], [3.106, 3.586, 0.294], [0.0, 3.586, 0.294], [0.0, 8.966, 2.193], [1.553, 0.897, 2.193], [1.553, 6.276, 2.193], [-1.553, 6.276, 2.193], [3.106, 3.586, 2.193], [0.0, 3.586, 2.193], [1.553, 8.069, 2.781], [-1.553, 8.069, 2.781], [3.106, 5.38, 2.781], [0.0, 5.38, 2.781], [0.0, 0.0, 2.781], [1.553, 2.69, 2.781], [1.557, 8.069, 4.681], [-1.553, 8.071, 4.675], [3.101, 5.379, 4.686], [0.0, 5.375, 4.677], [-0.005, 0.008, 4.677], [1.547, 2.686, 4.679], [0.002, 8.974, 5.248], [1.553, 0.894, 5.277], [1.545, 6.274, 5.277], [-1.544, 6.278, 5.27], [3.092, 3.584, 5.275], [-0.002, 3.584, 5.282], [0.008, 8.99, 7.128], [-1.527, 6.283, 7.167], [-3.102, 8.965, 7.181], [3.066, 3.581, 7.176], [1.536, 6.267, 7.179], [-0.007, 3.571, 7.189], [-3.102, 5.401, 7.703], [4.637, 2.704, 7.735], [3.091, 5.375, 7.753], [-1.512, 8.087, 7.749], [1.528, 2.663, 7.812], [-0.011, 5.357, 7.812], [-3.091, 5.375, 9.563], [4.605, 2.763, 9.614], [3.04, 5.357, 9.647], [-1.438, 8.146, 9.644], [1.528, 2.585, 9.762], [-0.013, 5.356, 9.752], [1.533, 6.322, 10.135], [3.02, 3.581, 10.195], [-1.588, 6.364, 10.22], [0.115, 9.071, 10.272], [-3.07, 8.813, 10.245], [-0.048, 3.49, 10.335], [-3.211, 7.116, 11.743], [1.732, 6.881, 12.223], [2.553, 4.039, 12.262], [-0.798, 5.958, 12.313], [-0.268, 3.382, 12.401], [0.54, 0.949, 13.284], [2.909, 2.138, 13.904], [0.534, 8.82, 14.014], [-1.835, 7.564, 14.193], [-1.718, 4.703, 14.545], [0.624, 6.086, 14.596], [3.002, 4.68, 14.937], [0.695, 3.352, 14.938], [-2.714, 9.218, 16.215], [-0.354, 10.544, 16.168], [-0.324, 7.792, 16.545], [-2.674, 6.45, 16.632], [-0.323, 5.046, 16.987], [2.038, 6.391, 17.003], [-0.257, 2.271, 17.41], [2.072, 3.626, 17.476], [-3.661, 8.146, 18.565], [-1.324, 9.506, 18.605], [1.058, 8.048, 19.04], [-1.268, 6.716, 19.025], [1.089, 5.31, 19.41], [-1.223, 3.95, 19.424], [3.46, 3.912, 19.841], [1.126, 2.553, 19.844], [-2.239, 8.401, 21.048], [0.086, 9.733, 21.046], [0.099, 7.016, 21.507]]}}], "notes_on_the_results": {"notes": ["the search could add or remove atoms at the chemical potentials given, as if from a reservoir, and the interface energy includes what that gained; had the two crystals been their only source, with pure elements left over, the same cells would give 2.49 J/m², or less if those elements reacted in turn"]}, "run_times": ["structure search with the learned potential PET-MAD, 3 runs (153 to 170 atoms): 939 to 996 s each on 16 vCPUs (AMD EPYC).", "r²SCAN relaxation in our DFT code (153 atoms): 263 s on 16 vCPUs (AMD EPYC).", "r²SCAN single point in our DFT code (153 atoms): 623 s on 16 vCPUs (AMD EPYC)."]}